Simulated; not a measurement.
{"formula": "Ag2MnAuBr6", "space_group": "R3", "property": "relaxed structure and formation energy", "method": {"name": "r²SCAN+U+rVV10 (U = 1.7 eV on Mn)", "program": "dft", "known_error": "On oxides and halides with a U in our tests, it missed measured formation enthalpies by 0.03 eV per atom and volumes by 2% on average. Its competing phases and elements may have used any of our builds. Put on one zero, their energies agreed within 0.13 meV per atom in nine of ten, but about one magnetic run in fifty ended in another state."}, "notes": ["A learned potential took the relaxation's first steps, and DFT finished it. No distortion of lower symmetry was looked for, except any that an order of spins or orbitals brings, so the crystal may be unstable against one.", "The values with spin–orbit coupling rest on a further run, with no atom moved and the spins started along c. All the others leave it out.", "The hull is built from a list of measured and predicted phases of these elements, in the same method. Most of those were relaxed by a learned potential and then loosely by DFT, which in a few left the potential's cell as it was.", "The energies of the metals with a U, and of O₂, F₂ and Cl₂, each have a shift that is fitted to measured formation enthalpies.", "The states at the Fermi level are averaged over about 0.1 eV.", "A label such as Ag1 counts that element's sites, in the structure's order.", "Our list of phases has no other structure of this formula, so none was compared.", "r²SCAN+U+rVV10 can choose the wrong magnetic order, or give one to a crystal that really has none."], "caution": "Some of these results are doubtful; see the notes after them.", "structure": {"cell": {"a": 6.983, "c": 18.652}, "sites": [["Ag", "3a", 0, 0, 0], ["Ag", "3a", 0, 0, 0.4138], ["Mn", "3a", 0, 0, 0.6764], ["Au", "3a", 0, 0, 0.2568], ["Br", "9b", 0.0196, 0.7057, 0.5855], ["Br", "9b", 0.0364, 0.3293, 0.7555]], "relaxed_in": "r²SCAN+U+rVV10 (U = 1.7 eV on Mn)", "before_relaxation": {"source": "a calculated one from the Alexandria database", "space_group": "R3", "cell": {"a": 7.092, "c": 19.971}, "sites": [["Ag", "3a", 0, 0, 0], ["Ag", "3a", 0, 0, 0.4055], ["Mn", "3a", 0, 0, 0.6696], ["Au", "3a", 0, 0, 0.258], ["Br", "9b", 0.0111, 0.7124, 0.5887], ["Br", "9b", 0.0248, 0.3068, 0.7451]]}}, "values": {"formation_energy_eV_per_atom": -0.526, "energy_above_hull_meV_per_atom": 86, "band_gap_eV": 0.0, "states_at_fermi_level_per_eV_per_atom": 0.65, "unenhanced_sommerfeld_coefficient_mJ_per_K2_per_mol_of_atoms": 1.53, "density_g_per_cm3": 5.99, "volume_Å3_per_atom": 26.25, "magnetic_order": "ferromagnetic", "kind_of_order_is_decided_in_this_method": true, "net_moment_μB_per_formula_unit": 4.23, "formation_energy_with_spin_orbit_eV_per_atom": -0.519, "band_gap_with_spin_orbit_eV": 0.0, "states_at_fermi_level_with_spin_orbit_per_eV_per_atom": 0.68, "dimensions_of_bonding": 2, "is_polar": true, "nearest_neighbours_Å": {"Au–Br": 2.54, "Ag–Br": 2.6, "Mn–Br": 2.63}, "neighbours": {"Ag1": "6 Br (3 at 2.78 and 3 at 2.79 Å) [AgBr₆ octahedron, angles 83 to 97°]", "Ag2": "3 Br at 2.60 Å and 1 Au at 2.93 Å [AgBr₃, with angles of 120°]", "Mn": "6 Br (3 at 2.63 and 3 at 2.72 Å) [MnBr₆ octahedron, angles 85 to 97°]", "Au": "3 Br at 2.54 Å and 1 Ag at 2.93 Å [AuBr₃ trigonal plane]", "Br1": "1 Au at 2.54 Å, 1 Mn at 2.72 Å and 1 Ag at 2.79 Å", "Br2": "2 Ag at 2.60 and 2.78 Å and 1 Mn at 2.63 Å"}, "lowest_mixture_of_other_formulas": [{"formula": "AgAuBr4", "space_group": "C2/c", "share_of_atoms": 0.4, "formation_energy_eV_per_atom": -0.293, "structure_is_by_analogy": true}, {"formula": "MnBr2", "space_group": "P-3m1", "share_of_atoms": 0.3, "formation_energy_eV_per_atom": -1.259, "structure_is_from": "the Materials Project"}, {"formula": "AgBr", "space_group": "Fm-3m", "share_of_atoms": 0.267, "formation_energy_eV_per_atom": -0.436, "structure_is_from": "the Materials Project"}, {"formula": "Au", "share_of_atoms": 0.033}], "energy_above_that_mixture_meV_per_atom": 86}, "notes_on_the_results": {"notes": ["Through its 6 Br, Ag1 shares edges with 3 Mn, and corners with 3 Ag (Ag–Br–Ag 106°) and 3 Au. Through its 3 Br, Ag2 shares corners with 3 Ag (Ag–Br–Ag 106°) and 3 Mn. Through its 6 Br, Mn shares edges with 3 Ag, and corners with 3 Ag and 3 Au. Through its 3 Br, Au shares corners with 3 Ag and 3 Mn.", "The strongest bonds, judged by their lengths, form layers, and the shortest contact between those is Br–Br at 3.80 Å.", "The formation energy is relative to fcc Ag, Mn's fitted energy, fcc Au and solid Br₂.", "Occupations of the d shells' natural orbitals, out of 1 for each spin, with U = 1.7 eV on Mn: Mn, majority 1.00 × 3, 0.98 × 2 and minority 0.11 × 2, 0.03, 0.02 × 2.", "The electrons with a U may settle in several states, and this is the lowest that a search found in this cell.", "The crystal comes out as a metal with its U, which suits insulators: a U favours moments, and an order of charges or orbitals that would open a gap can be missed."]}, "run_times": {"relaxation_and_ground_state": ["The learned potential PET-OMat, first guess at the structure, which DFT may not use (10 atoms): 11 s on 4 vCPUs (AMD EPYC).", "r²SCAN+U+rVV10 single point, 13 runs (10 atoms, spin-polarised): from 10 s (25 k-points, light settings) to 24 s (81 k-points, light settings) on 4 vCPUs (Intel Xeon), summing to 4.2 min.", "r²SCAN+U+rVV10 single point, 10 runs (spin-polarised, light settings): from 7 s (10 atoms, 98 k-points) to 56 s (20 atoms, 64 k-points) on 16 vCPUs (Intel Xeon), summing to 3.2 min.", "r²SCAN+U+rVV10 search for the lowest filling of the orbitals, 2 runs (10 atoms, spin-polarised, light settings): 21 s (16 k-points) and 22 s (2×2×2 k-mesh) on 4 vCPUs (Intel Xeon).", "r²SCAN+U+rVV10 relaxation, 5 runs (spin-polarised): from 22 s (10 atoms, 162 k-points, 2 steps) to 75 s (20 atoms, 196 k-points, 4 steps) on 16 vCPUs (Intel Xeon), summing to 3.6 min.", "r²SCAN+U+rVV10 single point with band energies, 2 runs (10 atoms, 392 k-points, spin-polarised): 33 s (bands at 6 k-points) and 52 s (bands at 138 k-points) on 16 vCPUs (Intel Xeon).", "r²SCAN+U+rVV10 single point with density of states (10 atoms, 81 k-points, 648-point k-mesh for the density of states, spin-polarised): 48 s on 16 vCPUs (Intel Xeon).", "r²SCAN+U+rVV10+SOC single point with density of states (10 atoms, 81 k-points, 648-point k-mesh for the density of states): 1.8 min on 16 vCPUs (Intel Xeon).", "Together these used 3.2 vCPU-hours."]}}